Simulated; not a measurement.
{"material": "amorphous SiO₂/largely crystalline HfO₂ with an oxide layer of 50% Gd and 50% Y", "family": "dipole layers between amorphous silica and largely crystalline hafnia", "design": {"dopant": "Y", "codopant": "Gd", "share": 50}, "added_cations_1e14_per_cm2": {"Gd": 3.63, "Y": 3.63}, "method": "Learned potentials made this structure. NEP89 quenched the two films, and PET-MAD relaxed them, and then, with every mass set to 25 u, melted the middle of the stack at 5000 K, held it at 3200 K for 4.5 ps, cooled it to 1400 K in 9 ps and then to 100 K, and relaxed it. r²SCAN in VASP at 420 eV (PAW, Γ point, dipole correction) then relaxed it for up to 12 steps, towards 0.12 eV/Å. Atoms tagged 0 stayed where the potentials put them, and those tagged 2 moved as one body. A threshold shift is the vacuum step of a blank, which is the same stack with a layer of HfO₂, less this stack's. The learned potential is poor for open 4f shells, so it melted Y in place of Gd, and only the DFT relaxation tells the two apart. There Gd is trivalent, with its 4f electrons held in the core, so their levels are left out of the gap. Our DFT code has no PAW file of Eu, Gd or Yb with 4f in the core, so VASP calculated these cells. The undoped ones are our DFT code's.", "check_against_measurements": "This method missed its check: for six elements, differences between mean shifts were 0.32 V off, where 0.25 was allowed and predicting no change gives 0.44. That supports a large change's direction, and not its size. The other quantities are unchecked. Measured with Gd alone, in other stacks: about −0.35 V from a cap of unknown dose, though +0.11 V without the gate's silicon overlayer (Caraveo-Frescas et al., Applied Physics Letters, 2012). Measured with Y alone, in other stacks: −0.14 V for 0.1 nm of its oxide, and −0.22 V for 0.7 nm (Zheng et al., IEEE Transactions on Electron Devices, 2022).", "limits": "There is no silicon channel, gate metal or fixed charge, and the layer was put at the interface by hand. The potentials have no explicit long-range electrostatics. PET-MAD's energies favour large dipoles more than r²SCAN's do, so it probably exaggerates differences between layers. The slab's free faces can set its gap. The melt's height is fixed by an assumed volume for each oxide, which the added thickness mostly repeats.", "note": "This is one small glass. Its step scatters from glass to glass by 0.6 to 1.2 V, depending on the layer, so only the mean of many is a prediction. A state's shares are of its weight inside VASP's PAW spheres, and another division would give other shares.", "zero_of_the_shifts": "The blank only adds HfO₂ to HfO₂, which should shift nothing, yet its vacuum step lies 0.26 ± 0.05 V from that of the stack with no layer, for an unknown cause. So the zero of these shifts is unsure by about that much, and those from the blank were mostly more negative than the measured ones.", "threshold_shift_of_all_cells_V": {"mean": -0.5, "standard_error": 0.072, "cells": 128, "mean_from_the_stack_with_no_layer": -0.236}, "r2SCAN": {"vacuum_step_hafnia_less_silica_eV": -0.518, "slab_gap_eV": 4.255, "highest_filled_state_shares": {"O": 0.9, "Si": 0.0, "Hf": 0.05, "Y": 0.0, "Gd": 0.05}, "lowest_empty_state_shares": {"O": 0.28, "Si": 0.06, "Hf": 0.19, "Y": 0.34, "Gd": 0.14}, "threshold_shift_V": -0.834, "largest_force_left_eV_per_angstrom": 0.296, "dopants": {"Gd": {"effective_coordination_number": 6.11, "oxygen_bond_angstrom": 2.316, "share_of_its_oxygens_on_Si": 0.17, "share_of_its_oxygens_on_Hf": 0.83}, "Y": {"effective_coordination_number": 4.47, "oxygen_bond_angstrom": 2.229, "share_of_its_oxygens_on_Si": 0.35, "share_of_its_oxygens_on_Hf": 0.65}}, "Si_O_Si_bridges": 45, "oxygens_on_one_Si": 6, "O_O_bonds": 0}, "structure_from_the_learned_potentials": {"cell_angstrom": [10.5, 10.5, 29.0], "elements": "O O O O Si O O Si O Si O Si O O O O O Si Si O O Si Si Si O Si O O O Si O O O Si Si O O O Si O Si O O Si O Si O O Si O O O O O Si O O O O O O Si O Si Si O O O Si O O Si O O Hf O O O O O Hf O Hf Hf O O O Hf Hf O Hf Hf O O Hf Hf O O O O O O O O O Hf O O Hf Hf O O O O O O O Hf O O O Hf Hf Hf O Hf Hf O O O Hf O O O Hf O O O Hf O Hf O Hf O O Y O O O Gd Y O O Gd O Y Gd O Gd Y O O O O", "tags": "11101010110011101010101001111111010100000111000000000001100111001111000111221212221211212222211111112212122121221211212111211122221221122111212211111111111111111111", "positions_angstrom": [[2.278, 5.483, 11.359], [7.759, 8.44, 9.637], [9.793, 2.581, 12.06], [5.884, 2.443, 5.583], [2.721, 0.932, 11.614], [0.564, 1.267, 5.498], [5.691, 6.304, 13.596], [8.22, 1.629, 8.384], [8.549, 6.082, 9.676], [3.76, 5.421, 10.639], [4.979, 0.571, 7.349], [3.121, 4.092, 7.766], [3.994, 10.35, 11.735], [0.346, 8.832, 10.109], [0.156, 8.52, 12.922], [8.508, 2.124, 5.344], [9.066, 9.968, 11.49], [9.2, 8.319, 5.961], [1.335, 8.047, 9.096], [8.0, 7.351, 5.355], [5.704, 0.86, 9.97], [5.835, 0.018, 8.602], [7.882, 8.899, 11.181], [1.862, 1.843, 8.861], [3.276, 1.653, 5.715], [4.234, 7.886, 9.122], [8.538, 2.243, 9.852], [3.416, 4.785, 9.196], [0.205, 4.087, 10.083], [0.794, 5.472, 10.653], [7.482, 4.98, 11.897], [0.961, 6.48, 9.383], [7.012, 6.582, 7.632], [8.556, 6.058, 11.303], [3.934, 6.487, 6.253], [2.817, 8.495, 9.579], [9.583, 1.3, 7.58], [5.411, 6.386, 5.559], [4.66, 1.943, 6.533], [0.157, 7.94, 5.311], [6.974, 6.236, 6.03], [1.329, 0.107, 11.77], [2.913, 1.646, 10.109], [10.02, 2.646, 10.492], [1.915, 0.639, 7.769], [9.534, 1.0, 5.977], [1.792, 3.168, 7.898], [2.84, 7.321, 5.394], [8.152, 7.243, 8.592], [7.395, 0.229, 8.195], [2.162, 9.77, 5.508], [4.149, 7.168, 7.695], [7.429, 4.682, 5.712], [3.195, 5.057, 6.478], [1.643, 8.293, 5.891], [4.082, 3.717, 15.519], [4.563, 6.815, 10.305], [9.048, 9.944, 5.71], [7.467, 2.858, 7.625], [10.114, 5.876, 11.756], [4.806, 4.667, 11.626], [5.535, 0.294, 11.474], [4.41, 3.12, 7.622], [1.981, 0.748, 6.124], [5.995, 5.012, 12.698], [0.493, 1.642, 9.703], [5.344, 9.03, 8.946], [2.969, 1.935, 12.838], [7.337, 3.072, 6.017], [9.196, 7.953, 7.564], [1.437, 8.235, 7.488], [0.181, 9.467, 11.634], [5.856, 1.038, 17.732], [8.203, 5.703, 14.957], [2.318, 0.601, 23.261], [0.565, 6.999, 23.685], [5.682, 3.568, 18.061], [2.321, 9.847, 21.676], [0.431, 0.651, 19.38], [5.818, 9.855, 21.673], [9.317, 0.602, 23.259], [5.818, 7.328, 21.874], [9.244, 10.102, 19.479], [5.818, 0.604, 23.257], [8.622, 0.81, 17.456], [2.531, 0.992, 17.891], [5.818, 2.078, 21.867], [7.493, 2.375, 18.221], [7.569, 8.441, 22.157], [7.568, 4.559, 23.63], [5.817, 5.854, 23.262], [0.569, 3.187, 22.159], [4.069, 4.558, 23.633], [0.661, 3.471, 19.999], [7.558, 7.442, 18.454], [7.21, 0.031, 16.048], [5.957, 8.776, 17.948], [7.953, 1.111, 14.678], [7.564, 8.668, 15.295], [4.045, 3.462, 20.041], [0.568, 4.557, 23.63], [9.318, 7.323, 21.864], [9.153, 8.69, 18.001], [7.571, 7.001, 23.684], [4.406, 7.094, 16.05], [7.569, 3.191, 22.156], [2.318, 7.32, 21.87], [7.545, 0.781, 19.748], [4.067, 8.439, 22.16], [9.3, 4.719, 16.316], [7.568, 9.809, 23.632], [0.566, 9.807, 23.627], [7.586, 6.037, 19.927], [2.318, 2.07, 21.869], [4.149, 0.76, 19.808], [4.135, 8.722, 19.925], [4.066, 7.0, 23.689], [5.827, 4.902, 19.594], [9.319, 2.073, 21.869], [7.52, 8.717, 20.044], [6.032, 6.155, 17.866], [2.332, 4.874, 19.566], [4.067, 3.19, 22.158], [4.105, 7.459, 18.101], [6.019, 1.45, 12.464], [2.302, 10.063, 19.456], [2.317, 5.85, 23.262], [5.817, 4.606, 21.675], [4.067, 1.75, 23.685], [4.069, 9.808, 23.634], [4.099, 2.181, 18.395], [7.567, 1.752, 23.682], [9.315, 9.851, 21.674], [4.115, 6.028, 19.652], [5.833, 10.114, 19.54], [9.319, 4.6, 21.672], [0.568, 1.748, 23.688], [7.515, 3.491, 19.989], [9.361, 4.85, 19.645], [2.46, 8.727, 17.953], [9.318, 5.853, 23.256], [0.474, 3.626, 16.045], [0.569, 8.436, 22.156], [2.32, 4.599, 21.677], [0.563, 5.958, 19.627], [7.926, 2.392, 13.054], [2.442, 6.139, 17.807], [9.054, 6.041, 17.863], [8.138, 7.489, 12.017], [4.61, 1.997, 14.175], [9.383, 7.48, 14.4], [6.174, 3.745, 13.721], [0.271, 6.43, 15.806], [0.579, 7.462, 18.038], [5.364, 10.474, 15.079], [5.452, 8.267, 14.629], [0.695, 2.28, 17.97], [6.463, 9.459, 11.74], [5.96, 4.905, 15.852], [2.252, 4.87, 16.055], [9.319, 3.483, 18.162], [7.604, 3.508, 16.361], [0.588, 8.743, 19.98], [2.522, 3.6, 17.957]]}, "structure_after_r2SCAN": {"cell_angstrom": [10.5, 10.5, 29.0], "elements": "O O O O Si O O Si O Si O Si O O O O O Si Si O O Si Si Si O Si O O O Si O O O Si Si O O O Si O Si O O Si O Si O O Si O O O O O Si O O O O O O Si O Si Si O O O Si O O Si O O Hf O O O O O Hf O Hf Hf O O O Hf Hf O Hf Hf O O Hf Hf O O O O O O O O O Hf O O Hf Hf O O O O O O O Hf O O O Hf Hf Hf O Hf Hf O O O Hf O O O Hf O O O Hf O Hf O Hf O O Y O O O Gd Y O O Gd O Y Gd O Gd Y O O O O", "tags": "11101010110011101010101001111111010100000111000000000001100111001111000111221212221211212222211111112212122121221211212111211122221221122111212211111111111111111111", "positions_angstrom": [[2.334, 5.474, 11.399], [7.737, 8.445, 9.615], [9.811, 2.641, 12.077], [5.884, 2.443, 5.583], [2.806, 1.043, 11.576], [0.564, 1.267, 5.498], [5.746, 6.283, 13.242], [8.22, 1.629, 8.384], [8.683, 6.13, 9.635], [3.773, 5.41, 10.594], [4.979, 0.571, 7.349], [3.121, 4.092, 7.766], [4.132, 10.53, 11.85], [0.376, 9.015, 9.947], [0.347, 8.55, 12.691], [8.508, 2.124, 5.344], [9.128, 10.008, 11.405], [9.2, 8.319, 5.961], [1.375, 8.102, 9.086], [8.0, 7.351, 5.355], [5.739, 0.871, 9.965], [5.835, 0.018, 8.602], [7.944, 8.941, 11.132], [1.862, 1.843, 8.861], [3.276, 1.653, 5.715], [4.253, 7.892, 9.117], [8.574, 2.269, 9.824], [3.356, 4.842, 9.157], [0.245, 4.122, 10.095], [0.845, 5.494, 10.686], [7.526, 4.981, 11.654], [1.018, 6.559, 9.47], [7.012, 6.582, 7.632], [8.632, 6.08, 11.263], [3.934, 6.487, 6.253], [2.857, 8.543, 9.578], [9.583, 1.3, 7.58], [5.411, 6.386, 5.559], [4.66, 1.943, 6.533], [0.157, 7.94, 5.311], [6.974, 6.236, 6.03], [1.44, 0.184, 11.714], [2.984, 1.658, 10.038], [10.019, 2.688, 10.51], [1.915, 0.639, 7.769], [9.534, 1.0, 5.977], [1.792, 3.168, 7.898], [2.84, 7.321, 5.394], [8.152, 7.243, 8.592], [7.395, 0.229, 8.195], [2.162, 9.77, 5.508], [4.149, 7.168, 7.695], [7.429, 4.682, 5.712], [3.195, 5.057, 6.478], [1.643, 8.293, 5.891], [4.354, 3.659, 15.488], [4.568, 6.817, 10.301], [9.048, 9.944, 5.71], [7.467, 2.858, 7.625], [10.17, 5.906, 11.776], [4.853, 4.538, 11.409], [5.694, 0.399, 11.503], [4.41, 3.12, 7.622], [1.981, 0.748, 6.124], [6.066, 4.946, 12.417], [0.517, 1.679, 9.738], [5.361, 9.027, 8.931], [2.996, 2.134, 12.728], [7.337, 3.072, 6.017], [9.196, 7.953, 7.564], [1.437, 8.235, 7.488], [0.266, 9.585, 11.488], [6.186, 1.361, 17.095], [8.458, 5.799, 14.4], [2.592, 0.95, 22.62], [0.84, 7.349, 23.044], [6.11, 3.906, 17.466], [2.596, 10.197, 21.036], [0.757, 0.941, 18.828], [6.093, 10.204, 21.032], [9.591, 0.951, 22.618], [6.092, 7.677, 21.233], [9.509, 10.429, 18.843], [6.092, 0.954, 22.616], [9.018, 1.079, 17.063], [2.839, 1.332, 17.198], [6.092, 2.427, 21.226], [7.819, 2.608, 17.678], [7.843, 8.791, 21.516], [7.843, 4.908, 22.989], [6.092, 6.203, 22.621], [0.844, 3.536, 21.518], [4.344, 4.908, 22.993], [0.884, 3.808, 19.388], [7.797, 7.754, 17.828], [7.367, -0.066, 15.803], [6.232, 9.152, 17.374], [8.386, 0.629, 14.347], [7.556, 8.495, 15.095], [4.355, 3.801, 19.371], [0.842, 4.906, 22.989], [9.593, 7.672, 21.223], [9.345, 9.026, 17.291], [7.845, 7.351, 23.043], [4.483, 7.21, 15.51], [7.843, 3.541, 21.515], [2.592, 7.669, 21.23], [7.771, 1.119, 19.197], [4.341, 8.789, 21.52], [9.654, 4.945, 15.734], [7.843, 10.158, 22.991], [0.841, 10.156, 22.987], [7.837, 6.371, 19.319], [2.592, 2.419, 21.228], [4.412, 1.131, 19.086], [4.408, 9.064, 19.32], [4.34, 7.349, 23.048], [6.091, 5.238, 19.007], [9.594, 2.422, 21.228], [7.834, 9.051, 19.403], [6.223, 6.521, 17.325], [2.541, 5.21, 18.987], [4.342, 3.54, 21.518], [4.326, 7.739, 17.544], [6.286, 1.524, 12.447], [2.604, 10.422, 18.822], [2.592, 6.2, 22.621], [6.092, 4.955, 21.034], [4.342, 2.099, 23.044], [4.344, 10.158, 22.993], [4.351, 2.616, 17.653], [7.841, 2.101, 23.042], [9.59, 10.2, 21.033], [4.355, 6.349, 19.076], [6.057, 10.48, 18.966], [9.593, 4.949, 21.032], [0.842, 2.098, 23.047], [7.822, 3.819, 19.388], [9.582, 5.182, 19.028], [2.747, 9.067, 17.352], [9.592, 6.202, 22.615], [0.797, 3.877, 15.419], [0.843, 8.786, 21.515], [2.595, 4.948, 21.037], [0.774, 6.28, 18.997], [8.17, 2.486, 13.42], [2.675, 6.463, 17.268], [9.224, 6.331, 17.22], [8.224, 7.532, 11.96], [4.702, 1.984, 14.038], [9.497, 7.707, 14.139], [6.214, 3.77, 13.522], [0.521, 6.58, 15.314], [0.832, 7.813, 17.427], [5.62, 10.473, 14.751], [5.59, 8.35, 14.084], [0.923, 2.524, 17.353], [6.519, 9.472, 11.74], [6.255, 5.07, 15.431], [2.561, 5.161, 15.532], [9.555, 3.827, 17.527], [8.015, 3.491, 15.581], [0.834, 9.061, 19.339], [2.693, 3.936, 17.433]]}, "run_times": ["melt and quench of 2 cells with the learned potential PET-MAD, 64 runs (164 atoms): 1,919 to 4,267 s each on 4 vCPUs (AMD EPYC, Intel Xeon).", "r²SCAN relaxation in VASP, 128 runs (164 atoms): 941 to 3,904 s each on 16 vCPUs (AMD EPYC, Intel Xeon).", "HSE06 single point in VASP, 4 runs (164 atoms): 1,253 to 2,311 s each on 16 vCPUs (AMD EPYC, Intel Xeon)."]}